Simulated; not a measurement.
{"formula": "TlEu(CO3)2", "space_group": "C2/c", "property": "Mössbauer parameters", "of": {"nucleus": "151Eu"}, "method": {"name": "r²SCAN", "program": "dft", "known_error": "In our tests its isomer shifts missed 26 measured ones by 1.3 mm/s on average, of a range of 14."}, "notes": ["The parameters are for atoms at rest. Velocities are for the γ ray of 21.54 keV. The coupling is eQVzz, for the ground level's tabulated quadrupole moment Q of +903 mb (Stone, IAEA, INDC(NDS)-0833, 2021).", "The isomer shift is against EuF₃, from the density at the nucleus by a straight line that is fitted to the measured shifts of 26 sites. It spreads the shifts of Eu(II) about half as widely again as they are measured. For Eu(III) it has held only in oxides and a fluoride. Beside Cl and Br, r²SCAN left that ion partly divalent, and its shift 4 mm/s too low. We haven't compared this nucleus's calculated couplings with measured ones.", "Spin–orbit coupling is left out, which can move the gradients at and beside Tl and Eu. In our tests it moved some heavy elements' by next to nothing, and Bi's in Bi₂Se₃ by over half.", "The gradients are those of the magnetic state, whose order, uneven filling of the orbitals or slight distortion can give a site a gradient or an asymmetry that the structure's symmetry forbids.", "The remaining notes are on the crystal's structure and ground state.", "r²SCAN puts Eu's filled 4f levels too high, which narrows the gap of a compound of divalent Eu or closes it, and its volume can be 5% too small. It also binds trivalent Eu too weakly, by about 0.6 eV for each Eu atom beyond its usual error, in our test against measurement.", "Beside the open 4f shell of trivalent Ce, Eu or Yb, the gap in r²SCAN usually opens at the 4f levels, and was 4 to 8 times too narrow in our tests on five oxides.", "r²SCAN can choose the wrong magnetic order, or give one to a crystal that really has none."], "caution": "The crystal's structure or ground state is in some doubt; see the notes after the results.", "values": {"sites": {"Eu": {"isomer_shift_mm_per_s": -0.3, "quadrupole_coupling_mm_per_s": null}}}, "structure": {"cell": {"a": 8.921, "b": 9.531, "c": 7.111, "beta": 111.7}, "sites": [["Tl", "4e", 0, 0.1153, 0.25], ["Eu", "4e", 0, 0.5996, 0.25], ["C", "8f", 0.2315, 0.3825, 0.2562], ["O", "8f", 0.0888, 0.3858, 0.1113], ["O", "8f", 0.1712, 0.2166, 0.7295], ["O", "8f", 0.2361, 0.0157, 0.6167]], "relaxed_in": "r²SCAN", "starting_structure": "a guess, made by putting other elements into another crystal's structure, and relaxing or resizing it with learned potentials"}, "ground_state": {"method": "r²SCAN", "program": "dft", "energy_above_hull_meV_per_atom": 0, "magnetic_order": "ferromagnetic"}, "notes_on_the_results": {"notes": ["At Eu the calculation gives a quadrupole coupling eQVzz of +9.86 mm/s, from Vzz = +7.84 at 64° to its shortest bond (to O) and η = 0.42, with Vzz in 10²¹ V/m².", "No quadrupole coupling is given as a value, since the f shell isn't half full, and this calculation can't be relied on for which of its orbitals are filled.", "No hyperfine field is given, since in our tests at Eu and Gd its contact part was 3 to 8 times the whole measured field.", "The remaining notes are on the crystal's structure and ground state.", "Its Eu has a moment of about 6 μB, which marks it as trivalent, or nearly so. The real trivalent ion has no moment in its ground state, since its orbital moment, which is left out here, cancels its spin. r²SCAN also puts its one empty majority-spin 4f level at or just above the Fermi level, which closes any real gap or makes it far too narrow."]}, "run_times": {"this_property": ["r²SCAN single point with electric field gradients (20 atoms, 192 k-points, spin-polarised): 72 s on 16 vCPUs (Intel Xeon)."]}}